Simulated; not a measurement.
{"material": "amorphous SiO₂/largely crystalline HfO₂ with an oxide layer of 50% Sc and 50% Ta, at 10.9×10¹⁴ cations/cm²", "family": "thinner and thicker dipole layers between amorphous silica and largely crystalline hafnia", "design": {"dopant": "Ta", "codopant": "Sc", "share": 50, "cations": 12}, "added_cations_1e14_per_cm2": {"Sc": 5.44, "Ta": 5.44}, "method": "Learned potentials made this structure. NEP89 quenched the two films, and PET-MAD relaxed them, and then, with every mass set to 25 u, melted the middle of the stack at 5000 K, held it at 3200 K for 4.5 ps, cooled it to 1400 K in 9 ps and then to 100 K, and relaxed it. r²SCAN at 500 eV (PAW, Γ point, dipole correction) then relaxed it for up to 12 steps, towards 0.12 eV/Å. Atoms tagged 0 stayed where the potentials put them, and those tagged 2 moved as one body. The undoped stacks' and crystalline oxides' values were calculated beforehand in the DFT code, with the same PAW files. A threshold shift is the vacuum step of a blank, which is the same stack with a layer of HfO₂, less this stack's. The blank's layer has as many cations as this one. What HSE06 adds to the blank is taken from a blank with eight. No cell was tested for whether bonds still join the silica to the hafnia.", "check_against_measurements": "At this dose the method failed its check. With La, Al and Y, mean shifts from the blank were 0.37 V off, where predicting no shift gives 0.29, though the three came out in the measured order. From the stack with no layer, which wasn't the check's zero, they were 0.20 V off. The measured values were interpolated or scaled from other doses, and the other elements and quantities are unchecked at this one. Measured with Sc alone, in other stacks: −0.05 V for a whole film of its oxide, with fixed charge taken out (Adachi et al., ECS Transactions 11(4), 157, 2007). Measured with Ta alone, in other stacks: about +0.1 V from a cap of unknown dose (Sato et al., VLSI Symposium 2008).", "limits": "There is no silicon channel, gate metal or fixed charge, and the layer was put at the interface by hand. The potentials have no explicit long-range electrostatics. PET-MAD's energies favour large dipoles more than r²SCAN's do, so it probably exaggerates differences between layers. The slab's free faces can set its gap. The melt's height is fixed by an assumed volume for each oxide, which the added thickness mostly repeats.", "note": "This is one small glass. Its step scatters from glass to glass by 0.6 to 1.2 V, depending on the layer, so only the mean of many is a prediction. A state's shares are as the DFT code divides it among the atoms, and another division would give other shares.", "zero_of_the_shifts": "The blank only adds HfO₂ to HfO₂, which should shift nothing, yet its vacuum step lies 0.41 ± 0.05 V from that of the stack with no layer, for an unknown cause. So the zero of these shifts is unsure by about that much, and those from the blank were mostly more negative than the measured ones. This layer's mean shift is negative from the blank and positive from the stack with no layer, so the calculation doesn't show which way it moves a threshold.", "threshold_shift_of_all_cells_V": {"mean": -0.111, "standard_error": 0.075, "cells": 128, "mean_from_the_stack_with_no_layer": 0.299}, "r2SCAN": {"vacuum_step_hafnia_less_silica_eV": -0.563, "slab_gap_eV": 3.549, "highest_filled_state_shares": {"O": 0.95, "Si": 0.0, "Hf": 0.04, "Sc": 0.0, "Ta": 0.0}, "lowest_empty_state_shares": {"O": 0.37, "Si": 0.02, "Hf": 0.01, "Sc": 0.05, "Ta": 0.55}, "threshold_shift_V": -1.375, "largest_force_left_eV_per_angstrom": 0.068, "dopants": {"Sc": {"effective_coordination_number": 5.03, "oxygen_bond_angstrom": 2.08, "share_of_its_oxygens_on_Si": 0.12, "share_of_its_oxygens_on_Hf": 0.56}, "Ta": {"effective_coordination_number": 5.05, "oxygen_bond_angstrom": 1.95, "share_of_its_oxygens_on_Si": 0.19, "share_of_its_oxygens_on_Hf": 0.48}}, "Si_O_Si_bridges": 45, "oxygens_on_one_Si": 6, "O_O_bonds": 0}, "structure_from_the_learned_potentials": {"cell_angstrom": [10.5, 10.5, 31.0], "elements": "O O Si O O O O Si O O O Si O O O Si O Si Si O O O O O O O Si O Si Si O O O Si O O Si O Si O Si O O O O Si O O Si O Si O O O O Si O O Si O O Si Si O O Si Si O Si Si O O O Hf O Hf O Hf Hf Hf Hf Hf O O O O O Hf O O O O O O O Hf O Hf O Hf O Hf O O Hf O Hf O Hf O O O Hf O O O O Hf O O O O O Hf O Hf Hf O O O Hf O Hf O O O O Hf O Hf O O O O O O O O O O O O Sc Ta O Sc Ta O O O O Ta O Ta Ta Sc O Sc O O O Sc Ta O O O O Sc O O", "tags": "011101100111100111110100110110010101000001100110000011000111101100001101111222121222221211121211222122211122121111222122121211211211111122222121111111111111111111111111111111111111", "positions_angstrom": [[8.967, 6.445, 8.462], [10.046, 0.035, 12.964], [2.204, 3.065, 11.905], [5.02, 6.529, 10.22], [9.405, 0.626, 8.348], [7.87, 5.867, 12.576], [9.318, 4.887, 10.617], [9.169, 3.607, 6.593], [5.308, 5.463, 5.634], [6.893, 2.57, 14.307], [1.922, 9.259, 16.549], [7.522, 7.425, 12.029], [3.459, 7.763, 11.943], [7.286, 8.563, 8.225], [1.901, 3.538, 7.875], [0.844, 0.436, 12.103], [8.453, 10.496, 10.789], [2.024, 4.35, 9.243], [9.673, 10.347, 9.719], [2.808, 9.429, 9.937], [4.008, 9.13, 7.714], [3.61, 4.69, 9.387], [6.119, 5.39, 8.066], [0.86, 5.498, 9.135], [4.453, 10.298, 11.693], [7.5, 0.501, 13.111], [3.455, 10.267, 8.71], [8.085, 3.092, 12.066], [3.187, 9.295, 11.507], [6.698, 5.622, 6.515], [3.082, 10.198, 5.552], [0.475, 0.39, 10.507], [2.336, 0.606, 7.886], [8.606, 10.133, 12.373], [7.866, 4.524, 6.168], [1.275, 1.902, 12.562], [9.377, 0.523, 6.721], [7.292, 7.122, 6.159], [1.704, 3.716, 6.272], [3.676, 7.601, 5.419], [1.979, 0.696, 6.291], [1.96, 9.813, 12.408], [6.002, 7.773, 12.318], [3.804, 6.419, 7.599], [4.608, 0.813, 9.232], [5.085, 5.401, 14.519], [5.99, 1.89, 11.561], [8.884, 2.026, 6.268], [8.414, 7.812, 9.136], [9.402, 3.874, 8.178], [4.685, 5.792, 8.79], [0.396, 0.261, 6.143], [1.515, 3.496, 10.501], [1.897, 4.295, 16.15], [2.661, 4.949, 5.709], [9.754, 5.168, 9.083], [0.123, 4.007, 5.91], [9.742, 4.611, 13.397], [7.055, 2.035, 12.793], [4.821, 5.589, 12.88], [7.718, 7.311, 10.466], [7.172, 8.71, 6.591], [8.825, 4.504, 12.068], [3.542, 2.292, 11.37], [8.358, 9.813, 6.222], [4.127, 9.036, 6.098], [3.829, 6.07, 6.016], [2.122, 2.226, 5.715], [4.774, 6.827, 11.818], [4.668, 1.224, 10.912], [5.762, 9.239, 5.925], [9.712, 8.753, 9.386], [5.666, 7.292, 19.886], [7.243, 3.209, 20.159], [0.486, 0.801, 17.84], [3.822, 9.41, 24.046], [0.32, 5.529, 25.526], [2.069, 1.574, 25.15], [5.445, 0.077, 18.036], [7.317, 4.166, 24.056], [5.582, 5.882, 21.435], [2.07, 6.826, 25.154], [9.06, 5.576, 23.575], [7.322, 7.974, 25.581], [9.058, 0.325, 23.563], [0.32, 7.972, 25.577], [3.874, 6.954, 21.703], [0.319, 4.163, 24.052], [7.349, 9.66, 21.828], [5.564, 9.809, 19.941], [3.76, 1.305, 18.143], [5.573, 8.296, 23.766], [5.48, 2.345, 16.628], [2.069, 5.575, 23.571], [0.125, 4.065, 18.273], [8.988, 5.376, 18.124], [7.317, 2.721, 25.579], [7.319, 9.412, 24.047], [9.066, 3.05, 23.763], [9.044, 5.891, 21.534], [9.069, 8.296, 23.763], [0.318, 9.411, 24.048], [7.314, 0.279, 25.521], [0.297, 4.421, 21.851], [7.342, 8.409, 20.164], [0.399, 9.712, 21.921], [9.065, 1.575, 25.149], [5.568, 3.049, 23.765], [2.065, 0.627, 21.429], [5.571, 5.578, 23.573], [3.751, 9.723, 21.85], [9.026, 1.937, 19.707], [0.265, 3.21, 20.198], [5.552, 4.423, 20.021], [3.821, 0.276, 25.52], [2.071, 3.046, 23.76], [0.32, 2.719, 25.572], [9.083, 0.594, 21.453], [5.567, 0.326, 23.561], [3.82, 7.97, 25.577], [7.305, 4.42, 21.91], [2.07, 8.296, 23.762], [0.25, 6.969, 21.779], [5.571, 6.825, 25.159], [3.899, 1.731, 21.541], [3.84, 3.219, 20.123], [5.568, 1.572, 25.15], [4.835, 6.766, 15.295], [3.715, 4.408, 21.83], [0.312, 0.278, 25.519], [5.59, 0.615, 21.463], [7.332, 1.729, 21.646], [2.088, 5.988, 21.494], [9.237, 9.767, 19.909], [8.797, 4.519, 16.062], [8.089, 1.534, 16.737], [7.316, 5.529, 25.537], [9.068, 6.826, 25.159], [3.816, 2.718, 25.579], [3.82, 4.162, 24.054], [2.067, 0.323, 23.567], [8.92, 4.548, 20.006], [3.82, 5.528, 25.528], [7.354, 6.995, 21.722], [3.046, 6.552, 17.693], [2.545, 1.473, 16.054], [10.134, 6.606, 14.832], [2.219, 4.298, 12.925], [9.257, 9.177, 16.491], [2.083, 7.028, 15.141], [9.028, 7.106, 19.74], [4.218, 4.095, 15.014], [1.385, 5.309, 14.415], [2.217, 0.169, 17.784], [7.365, 9.574, 18.251], [9.108, 0.367, 18.099], [1.811, 5.197, 17.879], [5.847, 9.42, 16.293], [3.421, 3.837, 18.084], [0.247, 1.712, 21.668], [7.437, 3.878, 18.025], [3.598, 2.924, 16.431], [2.002, 2.206, 19.999], [7.498, 8.444, 16.48], [8.484, 5.742, 14.627], [3.613, 7.866, 16.333], [5.735, 1.859, 19.644], [0.329, 8.41, 20.366], [2.037, 7.45, 20.048], [8.512, 8.537, 12.605], [7.666, 7.466, 14.821], [0.488, 7.928, 16.078], [7.227, 3.037, 16.218], [2.013, 4.759, 19.843], [3.93, 9.261, 18.043], [1.97, 10.022, 19.676], [7.666, 6.862, 17.435], [3.846, 8.407, 20.184], [6.63, 4.973, 14.926], [0.274, 6.47, 17.525]]}, "structure_after_r2SCAN": {"cell_angstrom": [10.5, 10.5, 31.0], "elements": "O O Si O O O O Si O O O Si O O O Si O Si Si O O O O O O O Si O Si Si O O O Si O O Si O Si O Si O O O O Si O O Si O Si O O O O Si O O Si O O Si Si O O Si Si O Si Si O O O Hf O Hf O Hf Hf Hf Hf Hf O O O O O Hf O O O O O O O Hf O Hf O Hf O Hf O O Hf O Hf O Hf O O O Hf O O O O Hf O O O O O Hf O Hf Hf O O O Hf O Hf O O O O Hf O Hf O O O O O O O O O O O O Sc Ta O Sc Ta O O O O Ta O Ta Ta Sc O Sc O O O Sc Ta O O O O Sc O O", "tags": "011101100111100111110100110110010101000001100110000011000111101100001101111222121222221211121211222122211122121111222122121211211211111122222121111111111111111111111111111111111111", "positions_angstrom": [[8.967, 6.445, 8.462], [10.005, -0.033, 12.948], [2.128, 3.036, 11.877], [4.992, 6.581, 10.172], [9.405, 0.626, 8.348], [7.736, 5.777, 12.473], [9.337, 4.898, 10.615], [9.169, 3.607, 6.593], [5.308, 5.463, 5.634], [6.767, 2.626, 14.122], [1.571, 9.256, 16.316], [7.442, 7.387, 12.012], [3.387, 7.747, 11.901], [7.286, 8.563, 8.225], [1.901, 3.538, 7.875], [0.802, 0.415, 12.111], [8.434, 10.462, 10.763], [2.019, 4.344, 9.242], [9.669, 10.333, 9.711], [2.783, 9.442, 9.927], [4.008, 9.13, 7.714], [3.603, 4.695, 9.395], [6.119, 5.39, 8.066], [0.86, 5.498, 9.135], [4.442, 10.27, 11.679], [7.455, 0.479, 13.057], [3.455, 10.267, 8.71], [8.092, 2.996, 11.914], [3.159, 9.293, 11.496], [6.698, 5.622, 6.515], [3.082, 10.198, 5.552], [0.461, 0.368, 10.509], [2.336, 0.606, 7.886], [8.564, 10.088, 12.346], [7.866, 4.524, 6.168], [1.186, 1.898, 12.555], [9.377, 0.523, 6.721], [7.292, 7.122, 6.159], [1.704, 3.716, 6.272], [3.676, 7.601, 5.419], [1.979, 0.696, 6.291], [1.953, 9.83, 12.414], [5.92, 7.738, 12.285], [3.804, 6.419, 7.599], [4.608, 0.813, 9.232], [4.816, 5.309, 14.386], [5.963, 1.873, 11.454], [8.884, 2.026, 6.268], [8.414, 7.812, 9.136], [9.402, 3.874, 8.178], [4.685, 5.792, 8.79], [0.396, 0.261, 6.143], [1.496, 3.418, 10.434], [1.627, 4.283, 15.962], [2.661, 4.949, 5.709], [9.754, 5.168, 9.083], [0.123, 4.007, 5.91], [9.591, 4.528, 13.377], [7.022, 2.003, 12.674], [4.704, 5.502, 12.731], [7.688, 7.318, 10.451], [7.172, 8.71, 6.591], [8.759, 4.438, 12.006], [3.483, 2.234, 11.413], [8.358, 9.813, 6.222], [4.127, 9.036, 6.098], [3.829, 6.07, 6.016], [2.122, 2.226, 5.715], [4.695, 6.807, 11.768], [4.619, 1.202, 10.899], [5.762, 9.239, 5.925], [9.721, 8.742, 9.368], [5.285, 7.284, 19.648], [6.873, 3.189, 19.953], [0.13, 0.775, 17.642], [3.447, 9.395, 23.81], [-0.055, 5.514, 25.29], [1.694, 1.558, 24.913], [5.093, 0.059, 17.772], [6.942, 4.151, 23.82], [5.203, 5.879, 21.206], [1.695, 6.811, 24.918], [8.685, 5.561, 23.338], [6.947, 7.959, 25.345], [8.683, 0.31, 23.327], [-0.055, 7.957, 25.341], [3.5, 6.955, 21.462], [-0.056, 4.148, 23.815], [6.964, 9.646, 21.589], [5.194, 9.803, 19.685], [3.401, 1.305, 17.904], [5.198, 8.281, 23.529], [5.181, 2.193, 16.415], [1.694, 5.56, 23.335], [-0.176, 4.062, 18.078], [8.689, 5.363, 17.943], [6.942, 2.706, 25.343], [6.944, 9.397, 23.81], [8.691, 3.035, 23.526], [8.668, 5.868, 21.308], [8.694, 8.281, 23.526], [-0.056, 9.396, 23.812], [6.939, 0.264, 25.284], [-0.053, 4.406, 21.61], [6.952, 8.392, 19.936], [0.025, 9.696, 21.679], [8.69, 1.56, 24.912], [5.193, 3.034, 23.529], [1.701, 0.611, 21.2], [5.196, 5.563, 23.336], [3.384, 9.709, 21.607], [8.655, 1.898, 19.478], [-0.101, 3.171, 19.98], [5.187, 4.415, 19.807], [3.446, 0.261, 25.283], [1.696, 3.031, 23.524], [-0.055, 2.704, 25.336], [8.712, 0.567, 21.223], [5.192, 0.311, 23.325], [3.445, 7.956, 25.34], [6.941, 4.417, 21.679], [1.695, 8.281, 23.526], [-0.132, 6.952, 21.559], [5.196, 6.81, 24.923], [3.531, 1.722, 21.328], [3.479, 3.213, 19.927], [5.193, 1.557, 24.913], [4.478, 6.683, 15.1], [3.359, 4.408, 21.623], [-0.063, 0.263, 25.283], [5.216, 0.596, 21.225], [6.964, 1.713, 21.426], [1.72, 5.98, 21.275], [8.853, 9.727, 19.682], [8.55, 4.462, 15.944], [7.799, 1.509, 16.538], [6.942, 5.514, 25.3], [8.694, 6.811, 24.922], [3.442, 2.703, 25.342], [3.445, 4.148, 23.817], [1.692, 0.308, 23.33], [8.574, 4.503, 19.794], [3.445, 5.513, 25.292], [6.982, 6.991, 21.482], [2.721, 6.568, 17.489], [2.172, 1.451, 15.828], [9.796, 6.611, 14.681], [2.074, 4.321, 12.823], [8.902, 9.132, 16.279], [1.74, 7.029, 14.949], [8.661, 7.071, 19.506], [3.976, 3.983, 14.838], [1.079, 5.294, 14.253], [1.861, 0.158, 17.551], [6.992, 9.549, 17.999], [8.756, 0.322, 17.89], [1.521, 5.19, 17.69], [5.479, 9.352, 16.047], [3.122, 3.816, 17.875], [-0.127, 1.689, 21.438], [7.074, 3.861, 17.835], [3.278, 2.85, 16.254], [1.644, 2.183, 19.775], [7.146, 8.398, 16.253], [8.199, 5.678, 14.534], [3.282, 7.864, 16.093], [5.359, 1.856, 19.43], [-0.061, 8.37, 20.14], [1.65, 7.425, 19.817], [8.45, 8.495, 12.577], [7.325, 7.395, 14.606], [0.151, 7.918, 15.913], [6.905, 3.005, 16.08], [1.724, 4.738, 19.632], [3.567, 9.267, 17.79], [1.641, 10.003, 19.446], [7.344, 6.814, 17.198], [3.46, 8.399, 19.939], [6.344, 4.931, 14.883], [-0.038, 6.462, 17.358]]}, "run_times": ["melt and quench of 2 cells with the learned potential PET-MAD, 64 runs (180 atoms): 2,666 to 7,675 s each on 4 vCPUs (AMD EPYC, Intel Xeon).", "r²SCAN relaxation, 128 runs (180 atoms): 144 to 955 s each on 16 vCPUs (AMD EPYC, Intel Xeon).", "HSE06 single point, 4 runs (180 atoms): 532 to 933 s each on 16 vCPUs (AMD EPYC)."]}